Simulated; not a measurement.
{"material": "amorphous Si₈₈Ti₁₂ oxide", "family": "silicate glasses and oxynitrides", "design": {"base": "Si", "second": "Ti", "second_percent": 12, "third": null, "third_percent": 0, "fourth": null, "fourth_percent": 0, "nitrogen": 0}, "nominal_atomic_percent": {"O": 66.67, "Si": 29.33, "Ti": 4.0}, "method": "One cell of this glass, which learned potentials quenched from the melt and DFT then relaxed. One cell's values scatter about the glass's. Springs kept the hot anions from pairing. So fast a quench leaves more disorder than a real glass has, and the composition may really crystallise or unmix. VASP then calculated the cells in r²SCAN+rVV10 at one k-point, without spin. A cell counts as relaxed if no force is over 0.15 eV/Å. A learned potential proposes how the ions follow a strain or a field, and directions in which it slides are pinned. That can leave one cell's modulus a fifth too high. The moduli are Voigt's averages, an upper bound. Neighbours are counted within 1.32 times the cation's usual distance to its three nearest anions, and their means are over the cations. The mean bond length averages each kind of bond's median. The formation energy is from the elements' crystals and molecules, whose runs had their own cutoff and k-meshes, with no correction. The electrons' responses are plain r²SCAN's. The spectrum is of independent electrons on a finer mesh, with the empty bands raised by HSE06's shift. Tauc's line is fitted where α is 30,000 to 100,000 per cm, and no gap is given where it ends well below the cells' lowest transitions. The index is at 633 nm, from ε∞ in a finite field, with that spectrum's dispersion.", "check_against_measurements": {"summary": "Against measurements on dense films and bulk glasses of oxides and oxynitrides, this method's mean error, and its root-mean-square error in a change, were: density 1% low and 5% (45 cases); Young's modulus 18% low and 21% (29 cases); index 1% high and 3% (34 cases); dielectric constant κ 3% low and 37% (76 cases); Tauc gap 13% low and 23% (31 cases, and 1 with no value). Over amorphous materials of all sorts, they were 1% high and 2% for 50 bond lengths, and 1% high and 13% for 53 coordination numbers. No formation energy or thermal conductivity was compared.", "properties": {"density": {"bar": "met", "least_change_taken_as_resolved": "12%"}, "Young's modulus": {"bar": "missed, with an error in a change of 21% (23% among films), against a bar of 11% and 64% for predicting no change", "least_change_taken_as_resolved": "26%"}, "refractive index": {"bar": "missed, with an error in a change of 4.1% among films, against a bar of 3.5% and 19% for predicting no change", "least_change_taken_as_resolved": "7%"}, "dielectric constant κ": {"bar": "missed, with an error in a change of 37% (45% among films), against a bar of 15% and 90% for predicting no change", "least_change_taken_as_resolved": "57%"}, "Tauc gap": {"bar": "missed, with an error in a change of 23%, against a bar of 9% and 39% for predicting no change", "least_change_taken_as_resolved": "26%"}, "mean bond length": {"bar": "missed, with an error in a change of 2.7% among films, against a bar of 2% and 22% for predicting no change", "least_change_taken_as_resolved": "4%"}, "mean coordination number": {"bar": "missed, with an error in a change of 13% (15% among films), against a bar of 10% and 69% for predicting no change", "least_change_taken_as_resolved": "17%"}}}, "atoms_in_the_cell": {"O": 66, "Si": 29, "Ti": 4}, "density_g_per_cm3": 2.425, "youngs_modulus_gpa": 76.39, "mean_coordination": 4.0, "mean_bond_length_angstrom": 1.643, "formation_energy_ev_per_atom": -3.016, "bulk_modulus_gpa": 50.73, "shear_modulus_gpa": 30.579, "failures": [], "structure_from_the_learned_potential": {"cubic_cell_side_angstrom": 11.222, "positions_angstrom": {"O": [[10.162, 1.971, 9.371], [3.598, 5.529, 3.692], [0.163, 11.02, 0.645], [6.18, 9.233, 9.6], [9.951, 8.843, 0.567], [7.486, 11.092, 4.82], [3.109, 9.245, 3.87], [6.259, 2.898, 10.967], [9.538, 2.076, 6.889], [4.414, 8.075, 7.843], [2.411, 0.896, 1.72], [10.046, 0.236, 5.03], [11.094, 4.233, 10.362], [3.714, 2.508, 10.707], [5.085, 2.672, 2.01], [5.185, 2.625, 8.543], [5.639, 9.404, 3.133], [3.621, 2.964, 4.155], [4.823, 6.879, 10.29], [7.295, 8.662, 1.264], [10.349, 4.505, 5.585], [5.415, 5.221, 5.65], [5.101, 10.049, 5.537], [9.854, 7.141, 4.99], [1.272, 4.238, 7.165], [1.281, 8.702, 0.009], [5.198, 0.883, 3.99], [6.947, 3.486, 6.719], [7.611, 1.747, 8.515], [9.045, 5.143, 0.389], [5.007, 9.861, 0.646], [7.088, 4.463, 1.849], [9.081, 9.752, 3.198], [10.996, 9.909, 9.468], [0.188, 0.196, 7.306], [2.328, 3.851, 2.007], [5.898, 1.061, 6.557], [0.138, 6.412, 0.544], [1.045, 2.168, 11.052], [8.763, 1.225, 2.92], [4.787, 4.898, 0.732], [8.783, 4.096, 8.65], [2.739, 6.545, 0.638], [9.714, 2.356, 0.624], [4.881, 7.555, 4.8], [9.496, 3.843, 2.693], [5.267, 0.485, 10.054], [0.517, 2.202, 5.617], [7.181, 6.37, 8.875], [5.024, 7.38, 1.63], [0.053, 1.668, 2.569], [7.947, 5.165, 4.857], [6.307, 3.213, 4.223], [8.8, 6.561, 2.471], [1.412, 4.353, 4.468], [9.811, 6.362, 9.498], [0.928, 10.408, 3.045], [3.555, 9.611, 9.706], [8.899, 6.159, 7.058], [10.513, 9.017, 6.996], [1.316, 7.824, 2.465], [3.107, 6.191, 6.214], [2.291, 7.093, 8.873], [1.834, 9.399, 7.802], [0.789, 8.634, 4.889], [0.481, 6.779, 6.723]], "Si": [[5.041, 2.424, 3.608], [0.583, 3.812, 5.743], [5.96, 0.162, 5.227], [9.032, 2.514, 8.36], [2.702, 4.168, 3.545], [9.797, 2.29, 2.241], [4.231, 6.128, 5.066], [10.363, 5.589, 10.812], [5.872, 3.757, 1.067], [11.18, 9.637, 11.053], [8.611, 5.026, 1.939], [10.969, 7.939, 5.877], [6.389, 2.213, 7.553], [10.68, 1.138, 6.215], [8.63, 5.715, 8.562], [5.733, 8.833, 1.64], [4.333, 6.417, 0.536], [4.99, 10.14, 10.276], [9.298, 5.715, 5.575], [1.553, 9.017, 3.543], [4.63, 9.063, 4.348], [8.852, 11.18, 3.968], [0.289, 9.928, 7.923], [6.678, 4.291, 5.351], [0.886, 0.385, 1.981], [1.389, 7.36, 0.909], [5.134, 2.098, 10.075], [10.79, 2.67, 10.673], [3.006, 8.554, 8.576]], "Ti": [[5.786, 7.578, 8.976], [8.898, 8.384, 1.979], [1.854, 5.973, 7.446], [2.51, 2.464, 0.81]]}}, "structure_relaxed_by_dft": {"cubic_cell_side_angstrom": 11.219, "positions_angstrom": {"O": [[10.152, 1.953, 9.374], [3.598, 5.529, 3.683], [0.173, 11.015, 0.67], [6.188, 9.234, 9.578], [9.965, 8.834, 0.567], [7.475, 11.075, 4.815], [3.115, 9.205, 3.84], [6.259, 2.885, 10.954], [9.546, 2.075, 6.886], [4.416, 8.06, 7.835], [2.422, 0.909, 1.734], [10.041, 0.228, 5.033], [11.099, 4.218, 10.358], [3.708, 2.505, 10.694], [5.07, 2.686, 1.996], [5.178, 2.626, 8.531], [5.651, 9.396, 3.133], [3.595, 2.962, 4.134], [4.814, 6.933, 10.297], [7.318, 8.67, 1.251], [10.327, 4.514, 5.571], [5.38, 5.21, 5.674], [5.077, 10.055, 5.527], [9.844, 7.153, 5.001], [1.254, 4.228, 7.154], [1.293, 8.703, 0.003], [5.197, 0.888, 3.971], [6.951, 3.493, 6.712], [7.605, 1.742, 8.504], [9.053, 5.145, 0.388], [5.008, 9.833, 0.639], [7.086, 4.464, 1.831], [9.099, 9.741, 3.202], [11.005, 9.931, 9.473], [0.213, 0.198, 7.29], [2.31, 3.868, 1.987], [5.891, 1.074, 6.538], [0.158, 6.4, 0.53], [1.043, 2.147, 11.057], [8.761, 1.216, 2.924], [4.788, 4.899, 0.69], [8.786, 4.086, 8.656], [2.756, 6.571, 0.676], [9.713, 2.349, 0.63], [4.891, 7.548, 4.808], [9.487, 3.84, 2.697], [5.264, 0.479, 10.047], [0.507, 2.21, 5.586], [7.175, 6.343, 8.915], [5.072, 7.355, 1.644], [0.057, 1.675, 2.578], [7.918, 5.182, 4.848], [6.279, 3.231, 4.213], [8.801, 6.561, 2.476], [1.392, 4.373, 4.45], [9.821, 6.353, 9.488], [0.938, 10.418, 3.079], [3.556, 9.598, 9.701], [8.866, 6.155, 7.058], [10.507, 9.019, 7.006], [1.266, 7.834, 2.468], [3.066, 6.207, 6.197], [2.3, 7.067, 8.89], [1.831, 9.375, 7.808], [0.811, 8.617, 4.915], [0.464, 6.768, 6.754]], "Si": [[5.022, 2.429, 3.595], [0.565, 3.823, 5.724], [5.948, 0.164, 5.214], [9.031, 2.506, 8.358], [2.685, 4.178, 3.527], [9.792, 2.286, 2.248], [4.214, 6.13, 5.068], [10.373, 5.581, 10.803], [5.869, 3.759, 1.049], [11.189, 9.642, 11.055], [8.61, 5.027, 1.938], [10.968, 7.934, 5.893], [6.387, 2.219, 7.541], [10.686, 1.138, 6.205], [8.624, 5.706, 8.567], [5.755, 8.823, 1.64], [4.345, 6.427, 0.542], [4.994, 10.127, 10.266], [9.271, 5.724, 5.571], [1.548, 9.01, 3.554], [4.634, 9.052, 4.341], [8.848, 11.165, 3.972], [0.296, 9.931, 7.925], [6.656, 4.299, 5.348], [0.898, 0.39, 2.005], [1.389, 7.366, 0.915], [5.126, 2.092, 10.063], [10.788, 2.656, 10.671], [3.008, 8.528, 8.579]], "Ti": [[5.796, 7.577, 8.965], [8.912, 8.38, 1.978], [1.845, 5.952, 7.459], [2.509, 2.466, 0.808]]}}, "run_times": ["melt and quench on the learned potential PET-MAD-S 1.6 (with VASP's single points, to correct its pressure), 6 runs (99 atoms): 4,666 to 8,478 s each on 4 vCPUs (AMD EPYC).", "r²SCAN+rVV10 relaxation in VASP, 6 runs (99 atoms): 265 to 2,709 s each on 16 vCPUs (AMD EPYC, Intel Xeon).", "r²SCAN response to a field in VASP, 4 runs (99 atoms): 759 to 1,898 s each on 16 vCPUs (AMD EPYC, Intel Xeon).", "r²SCAN response to a field in VASP (again, by damped steps, as the Born charges had missed their sum rule), 4 runs (99 atoms): 1,557 to 2,260 s each on 16 vCPUs (AMD EPYC, Intel Xeon).", "r²SCAN+rVV10 force constants in VASP, 4 runs (99 atoms): 568 to 784 s each on 16 vCPUs (AMD EPYC, Intel Xeon).", "r²SCAN+rVV10 elastic constants in VASP, 6 runs (99 atoms): 838 to 3,822 s each on 16 vCPUs (AMD EPYC, Intel Xeon).", "HSE06 levels in VASP, 4 runs (99 atoms): 162 to 326 s each on 16 vCPUs (AMD EPYC, Intel Xeon).", "r²SCAN optical spectrum in VASP, 4 runs (99 atoms): 366 to 592 s each on 16 vCPUs (AMD EPYC, Intel Xeon)."]}